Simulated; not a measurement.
{"formula": "Na2Cr2O7", "space_group": "P-1", "property": "lattice thermal conductivity", "of": {"temperature_K": 600}, "method": {"name": "the phonons' Boltzmann equation with three-phonon, four-phonon and isotope scattering, and wave-like tunnelling between branches, on forces from r²SCAN", "program": "The DFT code, phono3py 4.13 and FourPhonon 1.3, with our own scripts for the force constants", "known_error": "In our tests near 300 K, some in PBEsol, crystals that were too anharmonic for this method or had imaginary modes came out at 0.3 to 4 times the measured value."}, "notes": ["The crystal is taken as perfectly ordered, and any mixing of its elements on one kind of site, as in a solid solution, would usually lower the conductivity, and greatly if their masses differ widely.", "An element's sites are numbered in the order in which the structure lists them.", "Wavevectors q are in the reciprocal axes of the conventional cell.", "The remaining notes are on the crystal's structure and ground state.", "In a chromate or an alkali metal's vanadate, the gap in r²SCAN can be too wide, as four were by 15 to 23% in our tests."], "caution": "Some of these results are doubtful; see the notes after them.", "structure": {"cell": {"a": 6.95, "b": 6.969, "c": 7.322, "alpha": 62.74, "beta": 85.12, "gamma": 82.86}, "sites": [["Na", "2i", 0.128, 0.2312, 0.3317], ["Na", "2i", 0.3404, 0.3855, 0.7456], ["Cr", "2i", 0.156, 0.7489, 0.2434], ["Cr", "2i", 0.3666, 0.8709, 0.8033], ["O", "2i", 0.0021, 0.3905, 0.7779], ["O", "2i", 0.0618, 0.8926, 0.3542], ["O", "2i", 0.2457, 0.7144, 0.7612], ["O", "2i", 0.3325, 0.5828, 0.3727], ["O", "2i", 0.2468, 0.9244, 0.0008], ["O", "2i", 0.3714, 0.1049, 0.6076], ["O", "2i", 0.4176, 0.2416, 0.1229]], "relaxed_in": "r²SCAN", "starting_structure": "a calculated one from the Materials Project"}, "values": {"conductivity_W_per_m_K": null}, "ground_state": {"method": "r²SCAN", "program": "dft", "energy_above_hull_meV_per_atom": 0, "magnetic_order": "none"}, "notes_on_the_results": {"notes": ["The conductivity isn't settled, since at 600 K the calculated widths of its phonons are on average 43.2% of their frequencies, counting none as over 100%, and we trust this perturbation theory only up to 8%. Without four-phonon scattering, whose calculated rates are unsure once they are so high, the mean width would be 13.6%. The fitted force constants give no imaginary phonon.", "The solution itself came to 0.82 W/(m K), as a mean over directions. That and the figures below may be far off, and count as no values. In our tests, crystals that were too anharmonic mostly came out at 0.4 to 0.9 times their measured conductivities, but CuI at 4 times. The force constants were fitted to the forces in 142 randomly displaced supercells, with Born charges found by perturbation theory with r²SCAN.", "By direction, the solution came to 0.88 W/(m K) along a, 0.82 along b and 0.77 along c.", "The heat capacity is 2.63 MJ/(m³ K). In displacements as large as classical thermal motion's, the cubic forces are 21% of the harmonic ones. The strongest bonds set that figure, which says little of a loosely held atom. Over all the modes, most of which carry little heat, the phonons' widths are on average 43.2% of their frequencies, and would be 13.6% without four-phonon scattering. Four-phonon collisions make 62% of the scattering of those that carry the heat.", "Half of the heat is carried by phonons below 58 cm⁻¹, and nine tenths below 843, in a spectrum that reaches 1051 and whose widest gap runs from 581 to 806. Half is carried by free paths of over 0.27 nm, in modes that hold 1.5% of the heat capacity. Half is carried by phonons that are faster than 1.9 km/s, and half by those that live longer than 0.14 ps. These medians follow whichever modes still carry the heat, so more scattering can raise them.", "By frequency, in steps of 100 cm⁻¹ from zero, the shares of the heat are 62, 11, 5, 4, 1, 1, 0, 0 and 13%, with 4% above 900. By branch, counted from the lowest at each wavevector, the first 6 carry 15, 23, 10, 4, 3 and 1%, and the other 60 together 44%.", "These are the 8 modes with the largest shares of the heat on this mesh of 343 wavevectors, each with its number of equivalent wavevectors, its frequency, speed and lifetime, and their joint share: branch 2 at q = (0, 1/7, 0), ×2, 18 cm⁻¹, 2.3 km/s, 2.7 ps, 3.4%; branch 3 at q = (0, 0, 1/7), ×2, 27 cm⁻¹, 3.7 km/s, 0.71 ps, 2.2%; branch 2 at q = (1/7, 0, 0), ×2, 15 cm⁻¹, 2.6 km/s, 1.3 ps, 2.0%; branch 2 at q = (0, 1/7, 1/7), ×2, 22 cm⁻¹, 2.8 km/s, 0.96 ps, 1.7%; branch 2 at q = (0, 0, 1/7), ×2, 20 cm⁻¹, 2.6 km/s, 1.1 ps, 1.7%; branch 1 at q = (1/7, 0, 0), ×2, 12 cm⁻¹, 1.8 km/s, 1.6 ps, 1.2%; branch 1 at q = (1/7, 1/7, 1/7), ×2, 18 cm⁻¹, 3.0 km/s, 0.55 ps, 1.1%; branch 2 at q = (−1/7, 1/7, 1/7), ×2, 29 cm⁻¹, 3.2 km/s, 0.56 ps, 1.0%. The modes nearest Γ also stand for the longer waves that the mesh misses, so their shares, and those of the lowest frequencies, depend on the mesh. The four-phonon rates are sampled at random, so the lifetime and share of a mode that is scattered mostly that way can be far off.", "It would be 20% higher without four-phonon scattering, the same with one isotope of each element, and the same by relaxation times, which treat every collision as resisting the flow. Tunnelling between modes gives 93% of it, or 0.76 W/(m K), which is left out of the shares of the heat above. In grains of 100 nm, whose walls scatter every phonon, it is 0.82 W/(m K), or 100% as much. That includes 0.76 W/(m K) of tunnelling, which was calculated again with the walls' scattering added to the modes' widths. Of the heat in those grains, tunnelling aside, half is carried below 59 cm⁻¹ and nine tenths below 843, and the lowest three branches carry 47%. With tunnelling, the conductivity within such a grain is 0.88 W/(m K) along a, 0.82 along b and 0.77 along c. Tunnelling isn't calculated again for the mean values without four-phonon scattering and with one isotope of each element, but is held at 0.76 W/(m K).", "By the fitted force constants, the lowest optical mode at Γ is 53 cm⁻¹, with 59% of its kinetic energy on O (22% on O1 and 14% on O4), 27% on Na (14% on Na1 and 12% on Na2) and 14% on Cr; and the lowest mode of the waves that double the cell, at q = (0, 0, 1/2), is 15 cm⁻¹, with 51% of its kinetic energy on O (15% on O6 and 14% on O4), 26% on Cr (17% on Cr1) and 23% on Na (13% on Na2). Under 40 cm⁻¹ the fit can be off by tens of cm⁻¹, and can hide a weak instability. A mode can be low because its atoms are heavy, so these shares needn't show which atom is held most loosely.", "At 600 K its phonons are strongly damped. Heat then also shifts their frequencies, which is left out, and can change the value by a third or more. The widths and the four-phonon share may be too high, and the conductivity too low, since the crystal has stiff bonds, with phonons up to 1051 cm⁻¹, and where such bonds swing, as in a molecular ion, this method can overstate four-phonon scattering.", "In its harmonic spectrum, by frozen waves, a mode at Γ or on the zone's boundary is too soft, beside the calculation's noise, to be sure of its frequency or that it's real.", "The remaining notes are on the crystal's structure and ground state.", "The crystal's relaxation moved far from the starting structure."]}, "run_times": {"this_property": ["Drawing of randomly displaced supercells: 4 s on 4 vCPUs (Intel Xeon).", "r²SCAN single point, 110 runs: from 5 s (88 atoms, 4 k-points) to 53 s (110 atoms, 4 k-points) on 16 vCPUs, summing to 22 min.", "r²SCAN single point, 36 runs: from 9 s (66 atoms, 2 k-points) to 14 s (66 atoms, 4 k-points) on 4 vCPUs (AMD EPYC), summing to 7.5 min.", "r²SCAN DFPT permittivity and Born charges with their ground state (22 atoms, 60 k-points, further k-points of its own for the field's response): 15 s on 16 vCPUs (AMD EPYC).", "phono3py and FourPhonon, phonon Boltzmann transport with three-phonon scattering and randomly sampled four-phonon processes, after a fit of force constants to given forces (22 atoms, 343 three-phonon q-points): 17 min on 16 vCPUs (Intel Xeon).", "Together these used 11 vCPU-hours."]}}